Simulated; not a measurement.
{"formula": "Ba2SrTeO6", "space_group": "R-3", "property": "Raman spectrum", "method": {"name": "harmonic modes at Γ, from force constants, Born charges and Raman tensors by perturbation theory in r²SCAN, with Placzek's formula for a powder's areas at 532 nm and 300 K, off resonance", "program": "The DFT code, with our own scripts for the modes, their symmetries and their areas", "known_error": "In our tests on 40 insulators, half of 110 measured Raman lines were met within 1.4%, and nine in ten within 7%; the line of largest area was the one that is measured strongest in 8 of 10 crystals (whose spectra we took from memory), and no efficiency was set against a measured one."}, "notes": ["Strongest means of largest area. Widths aren't calculated, and a narrow line may stand taller.", "Only a few kinds of bond are examined in naming a mode's motion, so it may also stretch others.", "The values leave out spin–orbit coupling.", "The remaining notes are on the crystal's structure and ground state.", "The gap in r²SCAN is typically 20 to 30% too narrow, by our tests."], "structure": {"cell": {"a": 6.113, "c": 14.745}, "sites": [["Ba", "6c", 0, 0, 0.2516], ["Sr", "3a", 0, 0, 0], ["Te", "3b", 0, 0, 0.5], ["O", "18f", 0.0399, 0.4721, 0.2422]], "relaxed_in": "r²SCAN", "starting_structure": "a calculated one from the Materials Project"}, "values": {"lines_allowed_by_symmetry": 8, "strongest_line_cm-1": 727, "strongest_line_percent_of_area": 45, "strongest_line_efficiency_1e-9_per_cm_per_sr": 140, "total_efficiency_1e-9_per_cm_per_sr": 320, "lines": [{"frequency_cm-1": 35, "symmetry": "Eg", "area_percent_of_strongest": null, "kinetic_energy_and_motion": "O 91%; turns TeO₆ groups"}, {"frequency_cm-1": 90, "symmetry": "Ag", "area_percent_of_strongest": 15, "kinetic_energy_and_motion": "Ba 99%"}, {"frequency_cm-1": 108, "symmetry": "Eg", "area_percent_of_strongest": 48, "kinetic_energy_and_motion": "Ba 91%"}, {"frequency_cm-1": 145, "symmetry": "Ag", "area_percent_of_strongest": 8, "kinetic_energy_and_motion": "O 100%; turns TeO₆ groups"}, {"frequency_cm-1": 382, "symmetry": "Ag", "area_percent_of_strongest": 8, "kinetic_energy_and_motion": "O 100%; bends TeO₆ groups"}, {"frequency_cm-1": 396, "symmetry": "Eg", "area_percent_of_strongest": 26, "kinetic_energy_and_motion": "O 100%; bends TeO₆ groups"}, {"frequency_cm-1": 595, "symmetry": "Eg", "area_percent_of_strongest": 18, "kinetic_energy_and_motion": "O 100%; stretches Te–O antisymmetrically"}, {"frequency_cm-1": 727, "symmetry": "Ag", "area_percent_of_strongest": 100, "kinetic_energy_and_motion": "O 100%; stretches Te–O symmetrically"}], "optical_modes_by_where_symmetry_allows_them": {"Raman": "4Ag + 4Eg", "infrared": "5Au + 5Eu"}, "mean_electronic_permittivity": 3.63}, "ground_state": {"method": "r²SCAN", "program": "dft", "energy_above_hull_meV_per_atom": 0, "magnetic_order": "none"}, "notes_on_the_results": {"notes": ["Its lines under 50 cm⁻¹ aren't counted among the strongest, in the shares or in the efficiencies. They lie close to the laser's own line, and their areas go nearly as the inverse square of an unsure frequency. As calculated, and in percent of the strongest line above 50 cm⁻¹, the area is 233 at 35 cm⁻¹.", "In the vibration at 727 cm⁻¹, with the largest move of an atom taken as 0.1 Å, the first-order changes of length include +0.10 Å for Te–O (1.93 Å long), −0.10 Å for Sr–O (2.41 Å long) and −0.02 to −0.01 Å for Ba–O (2.78 to 3.10 Å long, and changing most at 2.78).", "A separate calculation of its harmonic spectrum, by frozen waves, found no imaginary mode at its own wavevectors."]}, "run_times": {"this_property": ["r²SCAN DFPT Γ-point phonons, permittivity and Born charges with their ground state (10 atoms, 4×4×4 k-mesh, further k-points of its own for the field's response): 24 s on 16 vCPUs (AMD EPYC).", "r²SCAN DFPT Raman tensors and χ⁽²⁾ with their ground state (10 atoms, 3×3×3 k-mesh, 5×5×5 k-mesh for the density and further k-points of its own for the field's response): 29 s on 16 vCPUs (AMD EPYC).", "Together these used 14 vCPU-minutes."]}}